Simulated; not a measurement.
{"formula": "NiRu3As8", "space_group": "P2/m", "property": "plasma frequency and Fermi velocity", "method": {"name": "r²SCAN", "program": "The DFT code and BoltzTraP2 26.3.1", "known_error": "In our tests on 28 metals, its plasma frequencies missed the measured ones by 13% in the median and were mostly too high, most of all in the magnets Fe and FeSn, at 1.7 and 2.6 times the measured."}, "notes": ["BoltzTraP2 interpolated the bands from 278 irreducible k-points. The sums over the Fermi surface are at 300 K, without spin–orbit coupling. The plasma frequency is Drude's, unscreened. All electrons are taken to have one mean free path λ, which isn't calculated. Correlations that make electrons heavier are left out."], "structure": {"cell": {"a": 5.366, "b": 3.047, "c": 12.258, "beta": 89.94}, "sites": [["Ni", "1a", 0, 0, 0], ["Ru", "1c", 0, 0, 0.5], ["Ru", "2n", 0.4977, 0.5, 0.2457], ["As", "2m", 0.1705, 0, 0.8194], ["As", "2m", 0.1727, 0, 0.3154], ["As", "2n", 0.318, 0.5, 0.063], ["As", "2n", 0.3282, 0.5, 0.5677]], "relaxed_in": "r²SCAN", "starting_structure": "a calculated one, made by putting other elements into a structure from the Materials Project or the Crystallography Open Database and relaxing it with the learned potential PET-OMat"}, "values": {"plasma_frequency_eV": 2.41, "rms_fermi_velocity_1e5_m_per_s": 3.09, "resistivity_times_mean_free_path_1e-16_ohm_m2": 31.6, "lowest_plasma_frequency_eV": 1.6, "highest_plasma_frequency_eV": 3.22, "resistivity_times_mean_free_path_along_best_axis_1e-16_ohm_m2": 21.9, "resistivity_times_mean_free_path_along_worst_axis_1e-16_ohm_m2": 49.8}, "ground_state": {"method": "r²SCAN", "program": "dft", "energy_above_hull_meV_per_atom": 28, "magnetic_order": "none"}, "notes_on_the_results": {"notes": ["The plasma frequency is 3.22 eV along b, 2.10 at 14° from a and 1.60 at 14° from the normal to the ab plane, with a root mean square of 2.41. On their own k-mesh, these sums have 0.39 states per eV and atom at the Fermi level.", "The resistivity times λ is 21.9 × 10⁻¹⁶ Ω m² along b, 34.2 at 13° from a and 49.8 at 13° from the normal to the ab plane, with a harmonic mean of 31.6."]}, "run_times": {"this_property": ["r²SCAN single point with band energies, 3 runs (12 atoms, 216 k-points): from 12 s (bands at 104 k-points) to 18 s (bands at 278 k-points) on 16 vCPUs (AMD EPYC), summing to 44 s.", "BoltzTraP2, band interpolation and Boltzmann transport, 2 runs (12 atoms, 6 bands): 3 s (104 irreducible k-points) and 4 s (278 irreducible k-points) on 4 vCPUs (AMD EPYC).", "Together these used 12 vCPU-minutes."]}}